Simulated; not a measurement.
{"material": "monolayer MoSSe (S side down) on Mo(110)", "family": "contacts to monolayer semiconductors", "design": {"channel": "S-down-MoSSe", "contact": "Mo", "face": null}, "system": "monolayer MoSSe (S side down) on Mo(110)", "channel": "MoSSe (S side down)", "contact": "Mo", "contact_structure": "bcc", "contact_face": "(110)", "method": "One unstrained sheet on a slab of the contact, relaxed in r²SCAN+rVV10 by our DFT code, with 0.1 eV of Gaussian smearing, from a structure that the learned potential PET-MAD had chosen and relaxed. The free sheet's HSE06 band edges, with spin–orbit shifts from r²SCAN in VASP, are placed by the electrostatic potential at the sheet's innermost atoms. The values are the cells' weighted mean.", "check_against_measurements": {"summary": "Against published spectra of 18 monolayers on clean conductors (such as those of Bruix et al.), hole barriers were 0.20 eV off (root mean square, and 0.64 at worst), and the change from one channel to another 0.13 eV off, while three monolayer transistors' electron barriers (Xing et al. and Liu et al.) were 0.16 to 0.63 eV under the calculated ones. The change from one contact to another is much less sure: in those spectra it was 0.23 eV off, no better than predicting no change (0.20), and in devices, mostly of thicker flakes that were calculated as one sheet, it was 0.34 eV off against 0.42, a gain that rests on one laboratory's series, with only 5 of 14 large calculated changes measured at half their size or more. One more measured contact gave no result, as its relaxation didn't settle. A later comparison, with one spectrum each of MoSSe, WSSe, PtTe₂, phosphorene, arsenene and PbI₂ (such as that of Sakano et al.), was worse: their hole barriers were 0.38 eV off (0.73 for phosphorene), and a change of channel 0.41 eV, against 0.73 for predicting none. Beyond those, only the dichalcogenides of Mo and W, PtSe₂, InSe and GaSe were compared. The other properties, the metallic compounds and most of the other contacts weren't.", "properties": {"electron barrier": {"bar": "missed, with an error of 0.23 eV in a change of contact in spectra, against 0.20 for predicting no change, though it met the bar in devices and, over all the spectra, for a change of channel", "least_change_taken_as_resolved": "0.45 eV"}, "hole barrier": {"bar": "missed, with an error of 0.23 eV in a change of contact in spectra, against 0.20 for predicting no change, though it met the bar in devices and, over all the spectra, for a change of channel", "least_change_taken_as_resolved": "0.45 eV"}}, "failed": {"a barrier's change between two contacts, against spectra": "an error in a change of 0.23 eV, against a bar of 0.40 and 0.20 for predicting no change, though it beat that against devices"}}, "limits": "This is an ideal, clean and static contact to an undoped sheet, unlike a metal that is evaporated straight onto one. The free sheet's edges are moved rigidly, which leaves out the contact's screening of the gap and the mixing of their states. Barriers read from transistors can be far lower. Only pure Fe, Co and Ni have spin, and no charge density wave is looked for, though a contact's free top layer can relax into one. The sheet can shift one thin slab's work function by up to about 0.3 eV.", "notes": ["its edges are moved with the potential at its middle, so once carriers enter a band that lies on one side, the barriers can be off by about 0.3 eV"], "caution": "Some of these results are doubtful; see the notes after them.", "definitions": "The electron barrier is the sheet's conduction edge less the Fermi level, and the hole barrier the Fermi level less its valence edge. The spacing is between the two facing planes of atoms. The work of separation parts the two without letting either relax.", "free_sheet": {"structure": "Janus 2H", "lattice_A": [3.237, 3.237], "ionisation_energy_eV": 6.376, "electron_affinity_eV": 4.429}, "values": {"electron_barrier_eV": 0.667, "hole_barrier_eV": 1.281, "work_function_of_slab_underside_eV": 4.675, "vacuum_level_change_on_adding_sheet_eV": -0.425, "rigid_work_of_separation_J_per_m2": 1.992, "spacing_between_outer_planes_A": 2.21}, "cells": [{"contact_thickness": "4 planes", "contact_strains": [0.0296, -0.0192], "area_A2": 63.51, "weight": 0.5, "values": {"electron_barrier_eV": 0.679, "hole_barrier_eV": 1.269, "work_function_of_slab_underside_eV": 4.669, "vacuum_level_change_on_adding_sheet_eV": -0.41, "rigid_work_of_separation_J_per_m2": 2.025, "spacing_between_outer_planes_A": 2.207}, "largest_force_eV_per_A": 0.025, "structure_from_learned_potential": {"cell_A": [[3.237, 0.0, 0.0], [-1.618, 19.621, 0.0], [0.0, 0.0, 26.331]], "symbols": ["Mo", "S", "Se", "Mo", "S", "Se", "Mo", "S", "Se", "Mo", "S", "Se", "Mo", "S", "Se", "Mo", "S", "Se", "Mo", "S", "Se", "Mo", "Mo", "Mo", "Mo", "Mo", "Mo", "Mo", "Mo", "Mo", "Mo", "Mo", "Mo", "Mo", "Mo", "Mo", "Mo", "Mo", "Mo", "Mo", "Mo", "Mo", "Mo", "Mo", "Mo", "Mo", "Mo", "Mo", "Mo", "Mo", "Mo", "Mo", "Mo", "Mo", "Mo", "Mo", "Mo"], "positions_A": [[1.627, 7.56, 17.027], [1.642, 9.605, 15.614], [1.634, 9.246, 18.892], [3.252, 10.357, 17.336], [3.249, 12.351, 15.926], [3.248, 12.052, 19.182], [1.628, 13.116, 17.569], [1.626, 15.008, 16.056], [1.627, 14.91, 19.331], [3.244, 15.872, 17.652], [3.244, 17.647, 16.026], [3.245, 17.777, 19.298], [1.625, 18.614, 17.559], [1.627, 20.331, 15.848], [1.627, 20.635, 19.062], [3.244, 21.429, 17.303], [3.242, 23.162, 15.5], [3.243, 23.435, 18.801], [1.623, 24.199, 17.047], [1.625, 26.144, 15.393], [1.628, 26.156, 18.631], [1.617, 2.152, 13.486], [0.002, -0.004, 13.54], [1.61, 6.595, 13.491], [-0.003, 4.421, 13.724], [1.611, 10.904, 13.506], [-0.022, 8.712, 13.562], [1.619, 15.249, 13.619], [-0.003, 13.062, 13.576], [0.002, 17.447, 13.606], [0.0, 2.18, 11.384], [1.618, 0.0, 11.384], [0.0, 6.54, 11.384], [1.618, 4.36, 11.384], [0.0, 10.901, 11.384], [1.618, 8.72, 11.384], [0.0, 15.261, 11.384], [1.618, 13.081, 11.384], [1.618, 17.441, 11.384], [1.618, 2.18, 9.138], [0.0, 0.0, 9.138], [1.618, 6.54, 9.138], [0.0, 4.36, 9.138], [1.618, 10.901, 9.138], [0.0, 8.72, 9.138], [1.618, 15.261, 9.138], [0.0, 13.081, 9.138], [0.0, 17.441, 9.138], [0.0, 2.18, 7.0], [1.618, 0.0, 7.0], [0.0, 6.54, 7.0], [1.618, 4.36, 7.0], [0.0, 10.901, 7.0], [1.618, 8.72, 7.0], [0.0, 15.261, 7.0], [1.618, 13.081, 7.0], [1.618, 17.441, 7.0]]}, "structure_after_dft": {"cell_A": [[3.237, 0.0, 0.0], [-1.618, 19.621, 0.0], [0.0, 0.0, 26.331]], "symbols": ["Mo", "S", "Se", "Mo", "S", "Se", "Mo", "S", "Se", "Mo", "S", "Se", "Mo", "S", "Se", "Mo", "S", "Se", "Mo", "S", "Se", "Mo", "Mo", "Mo", "Mo", "Mo", "Mo", "Mo", "Mo", "Mo", "Mo", "Mo", "Mo", "Mo", "Mo", "Mo", "Mo", "Mo", "Mo", "Mo", "Mo", "Mo", "Mo", "Mo", "Mo", "Mo", "Mo", "Mo", "Mo", "Mo", "Mo", "Mo", "Mo", "Mo", "Mo", "Mo", "Mo"], "positions_A": [[1.62, 7.539, 17.003], [1.62, 9.592, 15.582], [1.62, 9.211, 18.883], [3.238, 10.317, 17.329], [3.238, 12.302, 15.936], [3.238, 12.009, 19.188], [1.619, 13.081, 17.576], [1.619, 14.959, 16.078], [1.619, 14.869, 19.348], [3.238, 15.831, 17.664], [3.237, 17.611, 16.055], [3.237, 17.738, 19.312], [1.619, 18.584, 17.57], [1.619, 20.294, 15.853], [1.619, 20.61, 19.059], [3.237, 21.375, 17.276], [3.237, 23.125, 15.476], [3.237, 23.407, 18.755], [1.618, 24.189, 17.007], [1.619, 26.089, 15.386], [1.619, 26.13, 18.613], [1.618, 2.114, 13.478], [0.001, -0.016, 13.548], [1.618, 6.599, 13.497], [-0.0, 4.383, 13.731], [1.618, 10.915, 13.508], [-0.001, 8.758, 13.518], [1.619, 15.256, 13.594], [-0.0, 13.084, 13.585], [-0.0, 17.452, 13.577], [0.0, 2.18, 11.378], [1.618, 0.0, 11.378], [0.0, 6.54, 11.378], [1.618, 4.36, 11.378], [0.0, 10.901, 11.378], [1.618, 8.72, 11.378], [0.0, 15.261, 11.378], [1.618, 13.081, 11.378], [1.618, 17.441, 11.378], [1.618, 2.18, 9.146], [0.0, 0.0, 9.146], [1.618, 6.54, 9.146], [0.0, 4.36, 9.146], [1.618, 10.901, 9.146], [0.0, 8.72, 9.146], [1.618, 15.261, 9.146], [0.0, 13.081, 9.146], [0.0, 17.441, 9.146], [0.0, 2.18, 7.022], [1.618, 0.0, 7.022], [0.0, 6.54, 7.022], [1.618, 4.36, 7.022], [0.0, 10.901, 7.022], [1.618, 8.72, 7.022], [0.0, 15.261, 7.022], [1.618, 13.081, 7.022], [1.618, 17.441, 7.022]]}}, {"contact_thickness": "5 planes", "contact_strains": [0.0296, -0.0192], "area_A2": 63.51, "weight": 0.5, "values": {"electron_barrier_eV": 0.655, "hole_barrier_eV": 1.292, "work_function_of_slab_underside_eV": 4.681, "vacuum_level_change_on_adding_sheet_eV": -0.44, "rigid_work_of_separation_J_per_m2": 1.959, "spacing_between_outer_planes_A": 2.213}, "largest_force_eV_per_A": 0.016, "structure_from_learned_potential": {"cell_A": [[3.237, 0.0, 0.0], [-1.618, 19.621, 0.0], [0.0, 0.0, 28.567]], "symbols": ["Mo", "S", "Se", "Mo", "S", "Se", "Mo", "S", "Se", "Mo", "S", "Se", "Mo", "S", "Se", "Mo", "S", "Se", "Mo", "S", "Se", "Mo", "Mo", "Mo", "Mo", "Mo", "Mo", "Mo", "Mo", "Mo", "Mo", "Mo", "Mo", "Mo", "Mo", "Mo", "Mo", "Mo", "Mo", "Mo", "Mo", "Mo", "Mo", "Mo", "Mo", "Mo", "Mo", "Mo", "Mo", "Mo", "Mo", "Mo", "Mo", "Mo", "Mo", "Mo", "Mo", "Mo", "Mo", "Mo", "Mo", "Mo", "Mo", "Mo", "Mo", "Mo"], "positions_A": [[1.624, 7.556, 19.263], [1.633, 9.603, 17.85], [1.628, 9.243, 21.128], [3.245, 10.355, 19.571], [3.245, 12.348, 18.162], [3.244, 12.05, 21.417], [1.624, 13.114, 19.805], [1.624, 15.007, 18.292], [1.625, 14.908, 21.566], [3.242, 15.87, 19.888], [3.243, 17.645, 18.261], [3.244, 17.774, 21.535], [1.624, 18.611, 19.796], [1.627, 20.328, 18.085], [1.627, 20.632, 21.299], [3.244, 21.426, 19.539], [3.242, 23.16, 17.738], [3.243, 23.432, 21.038], [1.623, 24.198, 19.285], [1.624, 26.144, 17.625], [1.625, 26.154, 20.867], [1.618, 2.154, 15.721], [0.003, -0.002, 15.776], [1.613, 6.593, 15.724], [-0.002, 4.42, 15.966], [1.614, 10.902, 15.742], [-0.014, 8.71, 15.799], [1.618, 15.249, 15.855], [-0.003, 13.061, 15.812], [0.001, 17.448, 15.842], [0.0, 2.18, 13.618], [1.618, 0.0, 13.618], [0.0, 6.54, 13.618], [1.618, 4.36, 13.618], [0.0, 10.901, 13.618], [1.618, 8.72, 13.618], [0.0, 15.261, 13.618], [1.618, 13.081, 13.618], [1.618, 17.441, 13.618], [1.618, 2.18, 11.376], [0.0, 0.0, 11.376], [1.618, 6.54, 11.376], [0.0, 4.36, 11.376], [1.618, 10.901, 11.376], [0.0, 8.72, 11.376], [1.618, 15.261, 11.376], [0.0, 13.081, 11.376], [0.0, 17.441, 11.376], [0.0, 2.18, 9.138], [1.618, 0.0, 9.138], [0.0, 6.54, 9.138], [1.618, 4.36, 9.138], [0.0, 10.901, 9.138], [1.618, 8.72, 9.138], [0.0, 15.261, 9.138], [1.618, 13.081, 9.138], [1.618, 17.441, 9.138], [1.618, 2.18, 7.0], [0.0, 0.0, 7.0], [1.618, 6.54, 7.0], [0.0, 4.36, 7.0], [1.618, 10.901, 7.0], [0.0, 8.72, 7.0], [1.618, 15.261, 7.0], [0.0, 13.081, 7.0], [0.0, 17.441, 7.0]]}, "structure_after_dft": {"cell_A": [[3.237, 0.0, 0.0], [-1.618, 19.621, 0.0], [0.0, 0.0, 28.567]], "symbols": ["Mo", "S", "Se", "Mo", "S", "Se", "Mo", "S", "Se", "Mo", "S", "Se", "Mo", "S", "Se", "Mo", "S", "Se", "Mo", "S", "Se", "Mo", "Mo", "Mo", "Mo", "Mo", "Mo", "Mo", "Mo", "Mo", "Mo", "Mo", "Mo", "Mo", "Mo", "Mo", "Mo", "Mo", "Mo", "Mo", "Mo", "Mo", "Mo", "Mo", "Mo", "Mo", "Mo", "Mo", "Mo", "Mo", "Mo", "Mo", "Mo", "Mo", "Mo", "Mo", "Mo", "Mo", "Mo", "Mo", "Mo", "Mo", "Mo", "Mo", "Mo", "Mo"], "positions_A": [[1.619, 7.524, 19.239], [1.619, 9.593, 17.824], [1.619, 9.212, 21.11], [3.237, 10.328, 19.56], [3.237, 12.304, 18.16], [3.237, 12.017, 21.418], [1.619, 13.083, 19.804], [1.618, 14.962, 18.304], [1.618, 14.874, 21.574], [3.237, 15.835, 19.891], [3.237, 17.616, 18.285], [3.237, 17.743, 21.54], [1.618, 18.589, 19.798], [1.619, 20.296, 18.08], [1.618, 20.613, 21.289], [3.237, 21.373, 19.505], [3.237, 23.13, 17.712], [3.237, 23.407, 20.982], [1.619, 24.203, 19.236], [1.618, 26.103, 17.621], [1.619, 26.13, 20.856], [1.619, 2.112, 15.709], [0.0, -0.018, 15.774], [1.618, 6.595, 15.718], [0.0, 4.387, 15.952], [1.618, 10.912, 15.738], [-0.001, 8.752, 15.743], [1.618, 15.259, 15.817], [-0.001, 13.078, 15.805], [-0.0, 17.444, 15.804], [0.0, 2.18, 13.612], [1.618, 0.0, 13.612], [0.0, 6.54, 13.612], [1.618, 4.36, 13.612], [0.0, 10.901, 13.612], [1.618, 8.72, 13.612], [0.0, 15.261, 13.612], [1.618, 13.081, 13.612], [1.618, 17.441, 13.612], [1.618, 2.18, 11.385], [0.0, 0.0, 11.385], [1.618, 6.54, 11.385], [0.0, 4.36, 11.385], [1.618, 10.901, 11.385], [0.0, 8.72, 11.385], [1.618, 15.261, 11.385], [0.0, 13.081, 11.385], [0.0, 17.441, 11.385], [0.0, 2.18, 9.152], [1.618, 0.0, 9.152], [0.0, 6.54, 9.152], [1.618, 4.36, 9.152], [0.0, 10.901, 9.152], [1.618, 8.72, 9.152], [0.0, 15.261, 9.152], [1.618, 13.081, 9.152], [1.618, 17.441, 9.152], [1.618, 2.18, 7.034], [0.0, 0.0, 7.034], [1.618, 6.54, 7.034], [0.0, 4.36, 7.034], [1.618, 10.901, 7.034], [0.0, 8.72, 7.034], [1.618, 15.261, 7.034], [0.0, 13.081, 7.034], [0.0, 17.441, 7.034]]}}], "notes_on_the_results": {"notes": ["in the first cell, the atoms of the sheet's lowest plane lie from 1.83 to 2.52 Å over the contact's top plane, and the barriers are means over places that differ by up to 0.20 eV", "in the second cell, the atoms of the sheet's lowest plane lie from 1.84 to 2.52 Å over the contact's top plane, and the barriers are means over places that differ by up to 0.20 eV", "the sheet is polar, so its ionisation energy and affinity are those of the side that faces the contact; on the free sheet's far side the vacuum level differs from that side's by −0.74 eV, in r²SCAN", "the sheet is chemically bound, by over 1 J/m², so mixed states may lie in its gap, and the barriers only say where the free sheet's edges would lie"]}, "run_times": ["starting structure from the learned potential PET-MAD, 2 runs (57 to 66 atoms): 34 to 39 s each on 16 vCPUs (AMD EPYC, Intel Xeon).", "r²SCAN+rVV10 relaxation in our DFT code, 2 runs (57 to 66 atoms): 836 to 1,044 s each on 16 vCPUs (AMD EPYC).", "r²SCAN+rVV10 single point in our DFT code, 2 runs (57 to 66 atoms): 147 to 179 s each on 16 vCPUs (AMD EPYC).", "r²SCAN+rVV10 single points on the whole and its two parts in our DFT code, 2 runs (57 to 66 atoms): 183 to 303 s each on 16 vCPUs (AMD EPYC)."]}